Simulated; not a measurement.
{"formula": "La4YMg5", "space_group": "P4/mmm", "property": "magnetic moments under pressure", "method": {"name": "r²SCAN, from cells of slightly less and more volume with the shape and atoms relaxed, at 0 K", "program": "dft", "known_error": "In our tests of r²SCAN on three strongly magnetic metals, the net moment's fall with pressure was within 12% of the measured one in two of them, but three times too small in YFe₂, and in 29 crystals whose d ln m/d ln V was 1 or more, another meta-GGA found no magnetic order in half, and typically differed by a factor of two in the rest."}, "caution": "The crystal's structure or ground state is in some doubt; see the notes after the results.", "values": {"log_moment_slope_with_log_volume": null, "hydrostatic_bulk_modulus_GPa": 35.0}, "structure": {"cell": {"a": 3.941, "c": 19.775}, "sites": [["La", "2g", 0, 0, 0.1946], ["La", "2g", 0, 0, 0.3974], ["Y", "1a", 0, 0, 0], ["Mg", "1d", 0.5, 0.5, 0.5], ["Mg", "2h", 0.5, 0.5, 0.0907], ["Mg", "2h", 0.5, 0.5, 0.2962]], "relaxed_in": "r²SCAN", "starting_structure": "a calculated one from the Alexandria database"}, "ground_state": {"method": "r²SCAN", "program": "dft", "energy_above_hull_meV_per_atom": 4, "magnetic_order": "ferrimagnetic", "kind_of_order_is_decided_in_this_method": false}, "notes_on_the_results": {"notes": ["With 0.5% less and more volume (steps of 0.005 in ln V), and the shape and atoms relaxed, in the same magnetic order, the pressure changes by +0.177 and −0.173 GPa, which is a bulk modulus of 35.0 GPa. Each 1% of volume changes a by 0.29% and c by 0.41%.", "The usual steps of 2%, with a looser tolerance on the forces, were set aside, since their spin densities changed unevenly. That may be the crystal's own response, in which case these results hold only for small changes of volume, or it may be numerical, as where a run ends in a higher electronic state.", "The three cells that give the values were all relaxed in the DFT code. The run times, inputs and messages also cover those of the larger steps.", "The remaining notes are on the crystal's structure and ground state.", "The magnetic order is undecided, since the lowest states are too close to rank with confidence. DFT often gives a metal weak moments that the real one lacks, so this one's may not be real."]}, "run_times": {"this_property": ["r²SCAN relaxation in a fixed cell, 5 runs (10 atoms, 324 k-points, spin-polarised): from 39 s (2 steps) to 3.4 min (4 steps) on 16 vCPUs, summing to 6.3 min.", "r²SCAN relaxation in a fixed cell, 5 runs (10 atoms, 324 k-points, spin-polarised): from 3.1 min to 4.9 min (both of those: 3 steps) on 4 vCPUs (Intel Xeon), summing to 19 min.", "Together these used 2.9 vCPU-hours."]}}